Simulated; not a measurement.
{"formula": "Sr3Sn2O7", "space_group": "Cmcm", "property": "effective masses", "method": {"name": "r²SCAN without spin–orbit coupling or phonons, as the bare bands' conductivity masses, averaged over each edge's carriers at 300 K", "program": "The DFT code and BoltzTraP2 26.3.1"}, "notes": ["A carrier's mass is the harmonic mean over directions.", "The distance to the next band is the least at one k-point, among the states within 0.1 eV of the edge.", "Coordinates of k are in the reciprocal axes of the conventional cell.", "The remaining notes are on the crystal's structure and ground state.", "The gap in r²SCAN is typically 20 to 30% too narrow, by our tests."], "caution": "Some of these results are doubtful; see the notes after them.", "structure": {"cell": {"a": 20.539, "b": 5.798, "c": 5.722}, "sites": [["Sr", "4c", 0, 0.2468, 0.25], ["Sr", "8g", 0.1868, 0.2388, 0.25], ["Sn", "8g", 0.0985, 0.7489, 0.25], ["O", "4c", 0, 0.6832, 0.25], ["O", "8e", 0.0842, 0, 0], ["O", "8e", 0.3897, 0, 0], ["O", "8g", 0.197, 0.8038, 0.25]], "relaxed_in": "r²SCAN", "starting_structure": "a calculated one from the Materials Project"}, "values": {"electron_mass_mₑ": 0.42, "electron_masses_by_direction_mₑ": {"along c": 0.34, "along b": 0.37, "along a": 0.66}, "electron_density_of_states_mass_mₑ": 0.43, "effective_density_of_conduction_states_at_300_K_per_cm3": 7e+18, "conduction_bottom_at": "Γ", "distance_to_the_next_conduction_band_eV": 1.74, "hole_mass_mₑ": 5.8, "hole_masses_by_direction_mₑ": {"along b": 3.2, "along c": 5.9, "along a": 30}, "hole_density_of_states_mass_mₑ": 11, "effective_density_of_valence_states_at_300_K_per_cm3": 8.7e+20, "valence_top_at": "zone-boundary point k = (0.5, 0.5, 0.5)", "distance_to_the_next_valence_band_eV": 0.0}, "ground_state": {"method": "r²SCAN", "program": "dft", "energy_above_hull_meV_per_atom": 1, "magnetic_order": "none"}, "notes_on_the_results": {"notes": ["Two bands meet at the valence top."], "on_the_method": {"known_error": "We have no test on bands as narrow as its holes', whose masses depend strongly on the functional, and whose real carriers often hop as small polarons, while in our tests the electrons' masses of 12 semiconductors were 8% off HSE06's."}}, "run_times": {"this_property": ["r²SCAN single point with band energies, 6 runs (24 atoms, 32 k-points): from 11 s (bands at 37 k-points) to 72 s (bands at 320 k-points) on 16 vCPUs, summing to 3.7 min.", "r²SCAN single point with band energies (24 atoms, 32 k-points, bands at 1 k-point): 39 s on 4 vCPUs (Intel Xeon).", "BoltzTraP2, band interpolation and Boltzmann transport (24 atoms, 12 bands, 418 irreducible k-points): 14 s on 4 vCPUs (Intel Xeon).", "Together these used 62 vCPU-minutes."]}}